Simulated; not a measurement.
{"formula": "Fe6O7F5", "space_group": "C2", "property": "orbital make-up of the electronic states", "method": {"name": "r²SCAN+U (U = 2.5 eV on Fe), with Löwdin's projections of the states", "program": "our DFT code", "known_error": "In our tests on eleven compounds of Cr to Ni, VASP's U, which acts on other orbitals than our DFT code's, gave the d states 1 to 9 points more of the valence edge, in one made the lowest empty state another band's, and moved the d states' centre up by up to 0.4 eV and the anion's p down by up to 0.6 in the five where those were compared, while another choice of orbitals often changes a share by 10 to 60% of itself."}, "notes": ["Our DFT code projects the states on free atoms' orbitals, made orthogonal by Löwdin's method, and our own script averages over energy, so counts and shares are approximate.", "A shell's centre is the mean energy of the middle 80% of its filled states, over all its element's atoms, and its marks are the means around their 10% and 90% points. Its count includes its share of the bonds, so a formally empty shell has one too.", "What a shell has below the lowest energy that is counted, as in the 2s bands of N, O and F, is left out, so its count can be short.", "Energies are from the valence-band top, and states are counted down to −12 eV. A shell may have gaps between its marks, so its centre is a mean and needn't be a level. Weight in a distant band can pull a mark far out, and the centre too.", "The U lowers the filled states of the shell that it acts on and raises the empty ones, so these figures depend on its size.", "The shares of the highest filled and the lowest empty state are means over any states that are degenerate with them. Those within 0.3 eV can differ, since a flatter band nearby can outweigh that state.", "The rest of the states lies in shells that aren't named, such as most elements' outer s, or in no orbital, as between the atoms. Most metals' empty p shells aren't projected on, so their neighbours' counts and shares take in part of that weight.", "The remaining notes are on the crystal's structure and ground state.", "In our tests on oxides, the gap in r²SCAN with a U missed measured ones by 0.5 eV on average, and was about as often too wide as too narrow.", "r²SCAN+U can choose the wrong magnetic order, or give one to a crystal that really has none."], "caution": "The crystal's structure or ground state is in some doubt; see the notes after the results.", "structure": {"cell": {"a": 6.88, "b": 6.4, "c": 8.923, "beta": 90.33}, "sites": [["Fe", "2a", 0, 0, 0], ["Fe", "2b", 0, 0.5313, 0.5], ["Fe", "4c", 0.0104, 0.0344, 0.3277], ["Fe", "4c", 0.0409, 0.5386, 0.8255], ["O", "2a", 0, 0.7108, 0], ["O", "4c", 0.0046, 0.3393, 0.6565], ["O", "4c", 0.0057, 0.7272, 0.6548], ["O", "4c", 0.1863, 0.0287, 0.1659], ["F", "2a", 0, 0.3225, 0], ["F", "4c", 0.1932, 0.0335, 0.5026], ["F", "4c", 0.1986, 0.0266, 0.832]], "relaxed_in": "r²SCAN+U (U = 2.5 eV on Fe)", "starting_structure": "a calculated one from the Materials Project"}, "values": {"filled_shells": {"Fe 3d": {"electrons_per_atom": 5.6, "centre_eV": -5.65, "lower_mark_eV": -7.3, "upper_mark_eV": -1.8}, "O 2p": {"electrons_per_atom": 5.1, "centre_eV": -2.55, "lower_mark_eV": -6.0, "upper_mark_eV": -0.6}, "F 2p": {"electrons_per_atom": 5.7, "centre_eV": -4.51, "lower_mark_eV": -6.7, "upper_mark_eV": -2.5}}, "shares_within_0.3_eV_of_the_valence_band_top_percent": {"O 2p": 65, "Fe 3d": 27, "F 2p": 5, "the rest": 3}, "shares_within_0.3_eV_of_the_conduction_band_bottom_percent": {"O 2p": 57, "Fe 3d": 37, "F 2p": 1, "the rest": 5}, "shares_of_the_highest_filled_state_percent": {"O 2p": 68, "Fe 3d": 25, "F 2p": 5, "the rest": 3}, "shares_of_the_lowest_empty_state_percent": {"O 2p": 53, "Fe 3d": 39, "the rest": 7}, "other_spins_edge_below_the_valence_band_top_eV": 0.15, "other_spins_edge_above_the_conduction_band_bottom_eV": 1.34, "top_and_bottom_have_opposite_spins": true}, "ground_state": {"method": "r²SCAN+U", "program": "our DFT code", "energy_above_hull_meV_per_atom": 51, "magnetic_order": "ferrimagnetic"}, "notes_on_the_results": {"notes": ["The remaining notes are on the crystal's structure and ground state.", "In rougher runs, whose k-points may differ, another magnetic order lies only 0.9 meV per Fe above the one that is given, and has a gap in r²SCAN+U that is about 0.5 eV wider.", "The electrons with a U may settle in several states, and this is the lowest that a search found in this cell."]}, "run_times": {"this_property": ["Our DFT code, r²SCAN+U single point with density of states (18 atoms, 144 k-points, 1,008-point k-mesh for the density of states, spin-polarised): 3.9 min on 16 vCPUs (Intel Xeon)."]}}